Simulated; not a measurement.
{"formula": "KYbW2O8", "space_group": "C2/c", "property": "magnetic order and moments", "units": {"net spin moment": "μB per formula unit", "spin moment of Yb": "μB"}, "notes": ["An atom's calculated moment is the spin within a sphere whose radius is about 0.4 of its shortest bond. That isn't what is measured: in an ionic crystal it leaves out part of the ion's spin, a tenth in one test. So no difference from a measured moment is worked out.", "A ground state's magnetic order is among collinear orders.", "A ground state's net spin moment is of the spins alone.", "A ground state's spin moment of Yb is of the spin within an atomic sphere.", "A hybrid's magnetic order is among a few collinear orders from r²SCAN's search.", "The starting structure is a calculated one from the Materials Project, with 24 atoms in the primitive cell.", "The ground states with a U are in PBE+U (U = 6.2 eV on W).", "Each ground state has the lowest of a few collinear magnetic orders, which needn't be the real crystal's.", "A method without structure_from relaxed the crystal itself. Its time sums all of its runs on this crystal, with any search of magnetic orders. A method with structure_from starts from that ground state, whose runs its time leaves out, and so does one with relaxed_again_from, which then relaxes the crystal by its own method. Runs on elements and free atoms, which many crystals share, are mostly left out too. Machines differ, so like runs' times can differ severalfold. K-points are counted before symmetry."], "notes_on_several_methods": [{"methods": ["LDA", "AM05", "PBE", "PBEsol", "revPBE", "RPBE", "BEEF-vdW", "optB86b-vdW", "optB88-vdW", "PBE+D3", "rev-vdW-DF2", "revPBE+D3", "rVV10", "vdW-DF-cx", "vdW-DF3-opt2"], "note": "The ground state's runs didn't search the filling of the open d or f shell, so a state of lower energy, perhaps with a gap, may have been missed."}], "calculated": {"the local density approximation": [{"method": "LDA", "program": "our DFT code", "values": {"magnetic order": "ferromagnetic", "net spin moment": 1.0, "spin moment of Yb": 0.84}, "vCPU_hours": 19, "longest_run": "Our DFT code, LDA single point (48 atoms, 192 k-points, spin-polarised): 16 min on 16 vCPUs (AMD EPYC)"}], "GGAs": [{"method": "AM05", "program": "VASP 6.6.1", "values": {"magnetic order": "ferromagnetic", "net spin moment": 1.0, "spin moment of Yb": 0.81}}, {"method": "PBE", "program": "our DFT code", "qualified_as": {"magnetic order": "undecided"}, "values": {"magnetic order": "ferromagnetic", "net spin moment": 1.0, "spin moment of Yb": 0.83}, "vCPU_hours": 42, "longest_run": "Our DFT code, PBE relaxation (48 atoms, 75 k-points, spin-polarised, 14 steps): 36 min on 32 vCPUs (AMD EPYC)"}, {"method": "PBEsol", "program": "our DFT code", "values": {"magnetic order": "ferromagnetic", "net spin moment": 1.0, "spin moment of Yb": 0.84}, "vCPU_hours": 13, "longest_run": "Our DFT code, PBEsol single point (48 atoms, 180 k-points, spin-polarised): 11 min on 16 vCPUs (Intel Xeon)"}, {"method": "revPBE", "program": "our DFT code", "qualified_as": {"magnetic order": "undecided"}, "values": {"magnetic order": "ferromagnetic", "net spin moment": 1.0, "spin moment of Yb": 0.81}, "vCPU_hours": 30, "longest_run": "Our DFT code, revPBE relaxation (48 atoms, 144 k-points, spin-polarised, 8 steps): 36 min on 16 vCPUs (Intel Xeon)"}, {"method": "RPBE", "program": "our DFT code", "qualified_as": {"magnetic order": "undecided"}, "values": {"magnetic order": "ferromagnetic", "net spin moment": 1.0, "spin moment of Yb": 0.8}, "vCPU_hours": 110, "longest_run": "Our DFT code, RPBE relaxation (48 atoms, 75 k-points, spin-polarised, 21 steps): 2.4 h on 32 vCPUs (Intel Xeon)"}], "GGAs with dispersion forces": [{"method": "BEEF-vdW", "program": "VASP 6.6.1", "qualified_as": {"magnetic order": "undecided"}, "values": {"magnetic order": "ferromagnetic", "net spin moment": 1.0, "spin moment of Yb": 0.78}}, {"method": "optB86b-vdW", "program": "VASP 6.6.1", "values": {"magnetic order": "ferromagnetic", "net spin moment": 1.0, "spin moment of Yb": 0.82}}, {"method": "optB88-vdW", "program": "VASP 6.6.1", "values": {"magnetic order": "ferromagnetic", "net spin moment": 1.0, "spin moment of Yb": 0.84}}, {"method": "PBE+D3", "program": "our DFT code", "qualified_as": {"magnetic order": "undecided"}, "values": {"magnetic order": "ferromagnetic", "net spin moment": 1.0, "spin moment of Yb": 0.85}, "vCPU_hours": 41, "longest_run": "Our DFT code, PBE+D3 relaxation (48 atoms, 75 k-points, spin-polarised, 13 steps): 32 min on 16 vCPUs (Intel Xeon)"}, {"method": "rev-vdW-DF2", "program": "VASP 6.6.1", "qualified_as": {"magnetic order": "undecided"}, "values": {"magnetic order": "ferromagnetic", "net spin moment": 1.0, "spin moment of Yb": 0.82}}, {"method": "revPBE+D3", "program": "our DFT code", "qualified_as": {"magnetic order": "undecided"}, "values": {"magnetic order": "ferromagnetic", "net spin moment": 1.0, "spin moment of Yb": 0.84}, "vCPU_hours": 165, "longest_run": "Our DFT code, revPBE+D3 relaxation (48 atoms, 180 k-points, spin-polarised, 12 steps): 4.0 h on 32 vCPUs (AMD EPYC)"}, {"method": "rVV10", "program": "VASP 6.6.1", "qualified_as": {"magnetic order": "undecided"}, "values": {"magnetic order": "ferromagnetic", "net spin moment": 1.0, "spin moment of Yb": 0.88}}, {"method": "vdW-DF-cx", "program": "VASP 6.6.1", "values": {"magnetic order": "ferromagnetic", "net spin moment": 1.0, "spin moment of Yb": 0.83}}, {"method": "vdW-DF2", "program": "VASP 6.6.1", "qualified_as": {"magnetic order": "undecided", "net spin moment": "in its own antiferromagnetic order"}, "caution": "Some of these results are doubtful; see the notes after them.", "values": {"magnetic order": "antiferromagnetic", "net spin moment": 0.0, "spin moment of Yb": 0.84}, "notes_on_the_results": {"notes": ["In our runs on such 4f spins, the parallel order and the best opposed one mostly lie within a few meV, so a difference this large probably comes from another filling of the 4f orbitals. It isn't counted as a coupling of the spins, and the order is in doubt."]}}, {"method": "vdW-DF3-opt2", "program": "VASP 6.6.1", "qualified_as": {"magnetic order": "undecided"}, "values": {"magnetic order": "ferromagnetic", "net spin moment": 1.0, "spin moment of Yb": 0.83}}], "meta-GGAs": [{"method": "LAK", "program": "VASP 6.6.1", "qualified_as": {"magnetic order": "undecided"}, "values": {"magnetic order": "ferromagnetic", "net spin moment": 1.0, "spin moment of Yb": 0.98}}, {"method": "MS2", "program": "VASP 6.6.1", "qualified_as": {"magnetic order": "undecided"}, "values": {"magnetic order": "ferromagnetic", "net spin moment": 1.0, "spin moment of Yb": 0.95}}, {"method": "r²SCAN", "program": "our DFT code", "qualified_as": {"net spin moment": "in its own antiferromagnetic order"}, "values": {"magnetic order": "antiferromagnetic", "net spin moment": 0.0, "spin moment of Yb": 0.96}, "vCPU_hours": 74, "longest_run": "Our DFT code, r²SCAN single point (48 atoms, 75 k-points, spin-polarised): 23 min on 32 vCPUs (Intel Xeon)"}, {"method": "r²SCAN+D3", "program": "our DFT code", "qualified_as": {"net spin moment": "in its own antiferromagnetic order"}, "values": {"magnetic order": "antiferromagnetic", "net spin moment": 0.0, "spin moment of Yb": 0.96}, "vCPU_hours": 35, "longest_run": "Our DFT code, r²SCAN+D3 single point with band energies (48 atoms, 64 k-points, bands at 143 k-points, spin-polarised): 14 min on 16 vCPUs (AMD EPYC)"}, {"method": "r²SCAN+D4", "program": "our DFT code", "qualified_as": {"net spin moment": "in its own antiferromagnetic order"}, "caution": "Some of these results are doubtful; see the notes after them.", "values": {"magnetic order": "antiferromagnetic", "net spin moment": 0.0, "spin moment of Yb": 0.96}, "vCPU_hours": 23, "longest_run": "Our DFT code, r²SCAN+D4 single point (48 atoms, 24 k-points, spin-polarised, light settings): 9.1 min on 16 vCPUs (Intel Xeon)", "notes_on_the_results": {"notes": ["The order that is lowest in the list has no final run to set against this one, so the pattern of the opposed spins is in doubt."]}}, {"method": "r²SCAN+rVV10", "program": "our DFT code", "qualified_as": {"net spin moment": "in its own antiferromagnetic order"}, "values": {"magnetic order": "antiferromagnetic", "net spin moment": 0.0, "spin moment of Yb": 0.96}, "vCPU_hours": 32, "longest_run": "Our DFT code, r²SCAN+rVV10 relaxation (24 atoms, 5×5×5 k-mesh, spin-polarised, 9 steps): 11 min on 32 vCPUs (Intel Xeon)"}], "functionals with a Hubbard U": [], "hybrid functionals": [{"method": "HSE06+D3", "program": "our DFT code", "qualified_as": {"magnetic order": "undecided"}, "values": {"magnetic order": "ferromagnetic", "net spin moment": 1.0, "spin moment of Yb": 0.99}, "vCPU_hours": 71, "longest_run": "Our DFT code, HSE06+D3 relaxation (24 atoms, 16 k-points, spin-polarised, 7 steps): 1.7 h on 16 vCPUs (Intel Xeon)"}, {"method": "r²SCAN0", "program": "our DFT code", "qualified_as": {"magnetic order": "undecided", "net spin moment": "in its own antiferromagnetic order"}, "values": {"magnetic order": "antiferromagnetic", "net spin moment": 0.0, "spin moment of Yb": 1.0}, "vCPU_hours": 247, "longest_run": "Our DFT code, r²SCAN0 relaxation (48 atoms, 4 k-points, spin-polarised, 7 steps): 2.6 h on 16 vCPUs (AMD EPYC)"}, {"method": "r²SCANh", "program": "our DFT code", "qualified_as": {"magnetic order": "undecided", "net spin moment": "in its own antiferromagnetic order"}, "values": {"magnetic order": "antiferromagnetic", "net spin moment": 0.0, "spin moment of Yb": 0.99}, "vCPU_hours": 144, "longest_run": "Our DFT code, r²SCANh relaxation (48 atoms, 4 k-points, spin-polarised, 7 steps): 1.7 h on 16 vCPUs (AMD EPYC)"}]}, "without_a_value": [{"methods": ["HSE06 in our DFT code", "HSEsol in our DFT code", "PBE0 in our DFT code", "B3LYP in our DFT code", "SCAN in VASP"], "why": "It gave no result. The electrons did not reach self-consistency."}, {"methods": ["revTPSS in VASP"], "why": "It gave no result. It was stopped before it finished."}, {"methods": ["r²SCAN-L in VASP"], "why": "Our set-up doesn't run it."}, {"methods": ["OFR2 in VASP"], "why": "Our set-up doesn't run it."}], "notes_on_the_results": {"notes_on_several_methods": [{"methods": ["PBE", "RPBE", "PBE+D3", "revPBE+D3"], "note": "Its relaxed structure has space group P-1."}]}}